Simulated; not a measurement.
{"formula": "WFe14Ge", "space_group": "Cmmm", "property": "magnetocrystalline anisotropy and orbital moments", "method": {"name": "r²SCAN with spin–orbit coupling, in the projected form, by second variation, summed by tetrahedra, without the spins' canting", "program": "dft", "known_error": "On 20 ferromagnetic metals in our tests, given their measured structures and orders, it had the measured easy direction for 16 and the anisotropy constant within a factor of two for 10, but another order can reverse its sign. r²SCAN has no unique form for spins that can tilt. On 60 random magnets with small cells, in the DFT code but with smearing, older PAW data and coarser k-meshes, the spin–orbit part in its multicollinear form, which we trust less, differed from the projected form's by a median of 21%, and had the other sign for 6."}, "notes": ["The anisotropy field is 2K/M, the magnetic hardness is √(K/μ₀M²), and the bound on the energy product is for a coercivity as large as that field.", "With so heavy an element, second variation can be a third off a self-consistent result.", "The anisotropy is for 0 K, and includes the dipolar energy. We haven't tested the orbital moments against measurements.", "An element's sites are numbered as they come in the structure.", "The remaining notes are on the crystal's structure and ground state.", "r²SCAN puts the magnetic metals Cr, Fe and Co too low in energy beside many of their compounds, so one that has been made can seem unstable, most of all where that element is among its competing phases.", "r²SCAN can give a metal moments that are too large, or that the real one lacks, and can choose the wrong order."], "values": {"anisotropy_constant_MJ_per_m3": 0.21, "anisotropy_energy_meV_per_magnetic_atom": 0.018, "easy_axis": "c", "hard_axis": "a", "direction_is_clear_of_the_k_point_error": true, "anisotropy_field_T": 0.26, "magnetic_hardness_parameter": 0.25, "bound_on_the_energy_product_kJ_per_m3": 377, "spin_magnetisation_T": 2.1, "orbital_moments_μB": {"spins along c": {"W": 0.082, "Fe1": 0.051, "Fe2": 0.05, "Fe3": 0.076, "Fe4": 0.053, "Fe5": 0.053, "Fe6": 0.053, "Ge": -0.002}, "spins along b": {"W": 0.035, "Fe1": 0.054, "Fe2": 0.048, "Fe3": 0.051, "Fe4": 0.049, "Fe5": 0.05, "Fe6": 0.064, "Ge": 0.005}}}, "structure": {"cell": {"a": 5.817, "b": 8.138, "c": 8.137}, "sites": [["W", "2a", 0, 0, 0], ["Fe", "2c", 0.5, 0, 0.5], ["Fe", "2d", 0, 0, 0.5], ["Fe", "4e", 0.25, 0.25, 0], ["Fe", "4f", 0.25, 0.25, 0.5], ["Fe", "8n", 0, 0.2513, 0.2501], ["Fe", "8o", 0.249, 0, 0.2571], ["Ge", "2b", 0.5, 0, 0]], "relaxed_in": "r²SCAN", "starting_structure": "a calculated one from the Alexandria database"}, "ground_state": {"method": "r²SCAN", "program": "dft", "energy_above_hull_meV_per_atom": 62, "magnetic_order": "ferrimagnetic"}, "notes_on_the_results": {"notes": ["Spin–orbit coupling is added to the collinear state by second variation. In r²SCAN the spin moments within atomic spheres are W −0.54, Fe1 2.82, Fe2 2.73, Fe3 2.33, Fe4 2.83, Fe5 2.78, Fe6 2.60, Ge −0.08 μB. The magnetic atoms are taken to be those of Fe1, Fe2, Fe3, Fe4, Fe5 and Fe6.", "The easiest direction is c. Spins along b cost 0.018 meV per magnetic atom more, and along a, the hardest, 0.425. The barrier between the first two is K = 0.21 MJ/m³, to within about 0.05 from the k-points and how they are summed.", "In meV per magnetic atom, the energy along b less that along c is made of +0.0186 from spin–orbit coupling in second variation with smearing, +0.0087 from removing the smearing and −0.0088 from the dipolar fields between the atoms (without a sample's shape). Half the change in each element's spin–orbit energy is W +0.0261, Fe +0.0066, Ge −0.0067. That splits what two elements cause together equally between them, and would add up to the first part if second order were exact. Here the shares add up to +0.0260, which is far from it, so they are at best a rough guide to which element causes the anisotropy.", "Orbital moments are means over a site's atoms, projected on orthogonalised (Löwdin) atomic orbitals, in second variation, and positive where parallel to the atom's spin.", "The dipolar part is summed over the spin density of the run without spin–orbit coupling. It leaves out each atom's field on itself, taking an atom to be all the points that lie nearest to it.", "In its projected form, r²SCAN sees the spin density only along the direction that is being tested, so a tilt of the spins away from that direction has no exchange field. Symmetry lets the spins cant when they lie along some of these directions. The projected form leaves out the energy of that canting, which can exceed the whole anisotropy, and reverse its sign.", "The finest k-mesh has 2,048 points. The directions' energies are summed on it by tetrahedra, which have no smearing but converge more slowly with the k-mesh. The density, the spin and orbital moments and the elements' shares have a Gaussian smearing of 0.1 eV. The PAW data and the cutoff, of 561 eV, are the defaults of the DFT code."]}, "run_times": {"this_property": ["r²SCAN single point (16 atoms, 256 k-points, spin-polarised): 38 s on 8 vCPUs (Intel Xeon).", "NumPy and SciPy, dipolar sum over the spin density: 7 s on 8 vCPUs (Intel Xeon).", "r²SCAN single point with force-theorem magnetic anisotropy, continued from the converged state (16 atoms, 256 k-points, 2,048-point k-mesh for the non-self-consistent bands, spin-polarised): 8.7 min on 8 vCPUs (Intel Xeon).", "Together these used 75 vCPU-minutes."]}}